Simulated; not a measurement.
{"formula": "InTi4N3", "space_group": "P6_3/mmc", "property": "surface energy and work function", "of": {"face": "(1 0 -1 0)", "termination": "In (out of InTi2N2), with 2 Ti (out of Ti4N2) at 0.87 Å, 2 N (out of InTi2N2) at 1.74 Å, InTi2 (out of InTi2N2) at 2.62 Å, Ti2N2 (out of Ti4N2) at 3.49 Å, Ti2N2 (out of InTi2N2) at 4.36 Å and InTi2N2 at 5.23 Å beneath it as cut"}, "method": {"name": "r²SCAN on a slab", "program": "dft", "known_error": "In our r²SCAN tests, work functions were 0.2 eV too low on average and up to 0.7 (37 faces of 16 crystals), and five elements' mean surface energies within 21% of measurement; compounds' are untested."}, "notes": ["The surface stress is rough: in our test on one face of a metal, it went from 0.8 to 1.9 N/m with the mesh and the thickness.", "The cut isn't flat, but goes round some atoms.", "The cut breaks 38.8 Ti–Ti (2.90 to 3.05 Å), 16.6 Ti–N (2.07 to 2.15 Å), 5.5 In–In (3.02 Å) and 5.5 In–Ti (2.97 Å) bonds per nm², for the two new faces together.", "The slab is bare and stoichiometric. A learned potential (PET-OMat) chose its cut and starting positions, from which r²SCAN relaxed it, with its middle held. A reconstruction may have been missed, and no other thickness was tried."], "values": {"surface_energy_J_per_m2": 1.84, "work_function_eV": 3.37, "tensile_surface_stress_averaged_over_directions_N_per_m": 3.9, "outer_atoms_move_out_from_slab_middle_A": {"In": 0.15}}, "structure": {"cell": {"a": 3.02, "c": 23.909}, "sites": [["In", "2c", "1/3", "2/3", 0.25], ["Ti", "4e", 0, 0, 0.1492], ["Ti", "4f", "1/3", "2/3", 0.0523], ["N", "2a", 0, 0, 0], ["N", "4f", "1/3", "2/3", 0.6026]], "relaxed_in": "r²SCAN", "starting_structure": "a calculated one, made by putting other elements into a structure from the Materials Project or the Crystallography Open Database and relaxing it with the learned potential PET-OMat", "slab": {"atoms": 64, "thickness_A": 10.5, "surface_cell": {"a": 3.02, "b": 23.91, "gamma": 90.0}}}, "ground_state": {"method": "r²SCAN", "program": "dft", "energy_above_hull_meV_per_atom": 0, "magnetic_order": "none"}, "run_times": {"this_property": ["The learned potential PET-OMat, first guess at the structure, which DFT may not use (16 atoms): 10 s on 4 vCPUs (Intel Xeon).", "The learned potential PET-OMat, screening and relaxations of candidate slabs, 4 runs: from 33 s (at most 112 atoms, 1 face) to 2.2 min (at most 200 atoms, 4 faces) on 16 vCPUs, summing to 5.2 min.", "r²SCAN relaxation in a fixed cell, 2 runs (64 atoms, 24 k-points, cell with vacuum): 6 s (5 steps) and 10 s (7 steps) on one H100 GPU.", "r²SCAN relaxation in a fixed cell (16 atoms, 144 k-points, cell with vacuum, 5 steps): 15 s on 16 vCPUs (Intel Xeon).", "r²SCAN relaxation in a fixed cell (32 atoms, 84 k-points, cell with vacuum, 5 steps): 2.2 min on 4 vCPUs (Intel Xeon 6975P-C).", "r²SCAN single point, 3 runs: from 21 s (16 atoms, 324 k-points, cell with vacuum) to 83 s (64 atoms, 54 k-points, cell with vacuum) on 16 vCPUs, summing to 2.6 min.", "r²SCAN single point, 4 runs: from 20 s (16 atoms, 972 k-points) to 4.1 min (16 atoms, 1,350 k-points) on 4 vCPUs, summing to 9.4 min.", "r²SCAN single point (64 atoms, 54 k-points, cell with vacuum): 9 s on one H100 GPU.", "Together these used 2.9 vCPU-hours and 25 s of an H100.", "These runs were for 4 cuts of its faces together."]}}